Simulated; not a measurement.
{"property": "migration barrier of a dopant or an impurity", "host": "Al2O3", "host_structure": "θ-phase", "guest": "Pd", "defect": "interstitial Pd", "charge": 0, "unpaired_electrons": 0, "choice_of_charge": "A rough first look in r²SCAN tried the charges +2, +1 and 0. This one was taken as the lowest of those over part of the gap. It needn't be the stable one at a given Fermi level.", "definition": "The highest point of the lowest path that was found on which the guest can travel without end in at least one direction, counted from the defect's lowest form (a form is a relaxed local minimum), at a fixed charge and spin. As for diffusion in equilibrium, the path needn't pass through that form, though a guest that starts there has to get out of it first. The guest may take a host atom's site while that atom stays beside it (within 3.3 Å for the lowest form, unless the path has a lower one, and about 4.7 Å on the way, or 0.3 Å more in the larger cell). It leaves out the energy to form the defect, and any trapping at others.", "method": "Plane-wave PAW DFT in our DFT code, on the host's r²SCAN lattice, with the supercell fixed and all atoms free. Forms were relaxed from many starts and joined by climbing-image elastic bands, in r²SCAN at 420 eV, in 100 sites with one mean-value k-point. The search then went on from its low forms and hops in 240 sites with the Γ point. In all it took 91 relaxations and 51 bands in r²SCAN. r²SCAN's barrier is from single points on the deciding structures, at 520 eV with one mean-value k-point. HSE06's adds to each of those the change from r²SCAN to HSE06 in the 100-site cell, where both relaxed the forms and the bands. HSE06 had no search of its own. The barrier has no spin polarisation. Single points at 420 eV, with the searches' k-points, then tested the lowest form and the highest saddle against r²SCAN's triplet and, if that lay under 2.5 eV above, against a start with opposite spins. Warnings about magnetism can come from those. There is no zero-point, thermal, spin–orbit or added dispersion term.", "known_errors": "Against measured barriers of interstitials, r²SCAN missed 13 in covalent semiconductors, mostly silicon, by 0.11 eV on average (at worst 0.75 too low); 5 of H, Li and He in TiO₂, SnO₂ and In₂O₃ by 0.42 eV on average (at worst 1.15 too low); and 10 loosely measured ones, most in nitrides, by 0.43 eV on average (at worst 1.15 too low). HSE06 did about as well. None was of a halogen or in HfO₂, ZrO₂ or Al₂O₃, and a measured barrier can include trapping or be along a harder direction. The search can miss a lower form or path. A second one, with other random starts and twice the effort, moved 3 of 97 barriers by over 0.1 eV. VASP, on the same structures, came within 0.02 eV of 18 r²SCAN barriers of closed-shell defects in hosts with a gap, on average, and 0.11 at worst.", "migration_barrier_eV": {"r2SCAN": 0.28, "HSE06": 0.27}, "r2SCAN_barrier_is_for_travel": "along [0 1 0]", "directions": {"about": "These are r²SCAN's as relaxed, and those by extent count from form A. Directions and planes are in the conventional cell, and stand for their equivalents, which together may span more dimensions than one path does. All but the lowest had a lighter search, and so are upper bounds.", "r2SCAN_barriers_by_extent_of_travel_eV": {"along [0 1 0]": 0.29, "within the (2 0 -1) plane": 2.76, "in all three dimensions": 2.85}}, "path": {"about": "Structures and energies here are r²SCAN's as relaxed, before the final single points, and energies count from form A. A letter stands for all of a form's copies by symmetry, and a hop may be taken either way. Up to five of the lowest forms are listed, with those on the path. Other atoms than those named may lie well off their sites.", "forms": {"A": {"r2SCAN_energy_eV": 0.0, "is": "Pd between the sites. Nearest to the guest are 2 O at 1.97 Å and 2 Al at 2.31 Å."}, "B": {"r2SCAN_energy_eV": 0.38, "is": "Pd between the sites. Nearest to the guest are 2 O at 2.03 Å, 4 Al at 2.23 to 2.51 Å and 2 O at 2.27 to 2.36 Å."}, "C": {"r2SCAN_energy_eV": 1.59, "is": "Pd between the sites. Nearest to the guest are 4 O at 2.02 to 2.26 Å, 1 Al at 2.22 Å and 2 Al at 2.44 to 2.45 Å."}, "D": {"r2SCAN_energy_eV": 2.33, "is": "Pd between the sites. Nearest to the guest are 2 O at 1.98 Å, 3 Al at 2.25 to 2.43 Å and 2 O at 2.30 to 2.38 Å."}, "E": {"r2SCAN_energy_eV": 2.69, "is": "Pd between the sites. Nearest to the guest are 2 O at 1.93 to 2.01 Å and 1 Al at 2.25 Å."}}, "hops": [{"hop": 1, "between": ["A", "A"], "largest_moves": "Pd by 1.4 Å", "r2SCAN_energies_along_it_eV": [0.0, 0.1, 0.29, 0.1, 0.0], "is_the_highest": true}], "a_sequence_of_hops_that_repeats": [1], "at_the_highest_saddle": "Nearest to the guest are 1 O at 1.99 Å, 2 O at 2.23 Å and 3 Al at 2.29 to 2.43 Å."}, "r2SCAN_as_relaxed_by_sites_in_the_supercell_eV": {"100": 0.26, "240": 0.29, "100, for the larger cell's form and saddle": 0.26}, "structures": {"about": "The cells are the host's r²SCAN ones. The atoms are those within 4.5 Å of the guest, in Å from it, as r²SCAN relaxed them. The saddle needn't lie beside the lowest form.", "space_group": "C2/m (12)", "conventional_cell_ang": [[11.807, 0.0, 0.0], [0.0, 2.909, 0.0], [-1.365, 0.0, 5.451]], "supercell_ang": [[2.729, 8.728, -10.903], [2.729, -8.728, -10.903], [-13.171, 0.0, 5.451]], "lowest_form": ["Pd 0.00 0.00 0.00", "O -1.68 -0.83 0.59", "O 1.68 0.83 -0.61", "Al 1.78 0.77 1.26", "Al -1.76 -0.76 -1.29", "Al -1.64 0.78 1.81", "Al 1.64 -0.77 -1.84", "O 0.38 0.78 2.47", "O -0.36 -0.77 -2.49", "O -1.31 2.23 0.63", "O 1.32 -2.22 -0.66", "Al 1.60 -2.14 1.08", "Al -1.59 2.15 -1.10", "O 2.61 -0.75 1.45", "O -2.60 0.76 -1.48", "O 0.28 -2.15 2.32", "O -0.27 2.16 -2.35", "Al -1.60 -2.24 1.76", "Al 1.61 2.24 -1.78", "O -1.69 -0.69 3.10", "O 1.70 0.70 -3.13", "O -2.59 -2.26 -1.49", "O 2.60 2.27 1.46", "Al 0.16 -0.70 3.73", "O -3.44 0.77 1.45", "Al -0.15 0.70 -3.76", "O 3.45 -0.76 -1.47", "O -1.23 -3.64 0.58", "O 1.24 3.65 -0.60", "Al -1.59 -3.66 -1.14", "Al 1.61 3.67 1.11", "O -1.69 2.19 3.12", "O 1.70 -2.19 -3.15", "Al 0.17 2.19 3.75", "Al -1.54 3.68 1.74", "O 0.31 3.65 2.35", "Al 1.55 -3.67 -1.77", "O -0.30 -3.64 -2.38", "Al -0.15 -2.18 -3.78", "O -3.44 -2.24 1.47", "O 3.45 2.24 -1.49", "Al -4.28 -0.74 1.11", "Al 4.29 0.74 -1.13"], "highest_saddle": ["Pd 0.00 0.00 0.00", "O 1.94 0.00 -0.45", "O -1.44 1.49 0.83", "O -1.44 -1.49 0.83", "Al 1.77 0.00 1.46", "Al -1.68 1.47 -0.96", "Al -1.68 -1.47 -0.96", "Al -1.64 0.00 2.05", "O -0.31 1.48 -2.19", "O -0.31 -1.48 -2.19", "O 0.35 0.00 2.67", "Al 1.66 1.51 -1.58", "Al 1.66 -1.51 -1.58", "O -2.60 0.00 -1.26", "O 1.26 2.90 -0.40", "O 1.26 -2.90 -0.40", "O 1.70 0.00 -2.92", "O 2.60 1.51 1.68", "O 2.60 -1.51 1.68", "Al -0.14 0.00 -3.53", "Al 1.61 2.91 1.32", "Al 1.61 -2.91 1.32", "O -3.44 0.00 1.66", "Al -1.56 2.94 1.96", "Al -1.56 -2.94 1.96", "O 0.30 2.89 2.55", "O 0.30 -2.89 2.55", "O -1.70 1.44 3.33", "O -1.70 -1.45 3.33", "O 3.49 1.56 -1.32", "O 3.49 -1.56 -1.32", "O -2.56 2.94 -1.23", "O -2.56 -2.94 -1.23", "Al 0.16 1.44 3.96", "Al 0.16 -1.44 3.96", "Al 4.22 0.00 -0.92", "O -1.99 0.00 -3.86", "O 1.70 2.92 -2.90", "O 1.70 -2.92 -2.90"]}, "warnings_in_any_run_including_those_set_aside": {"cutoff_below_recommended": "The cutoff of 420 eV is below the recommended 500 eV.", "changed_orbitals": "An atom's p, d or f electrons moved to other orbitals or atoms between two SCF runs.", "neb_end_point": "The last end point is at least 0.059 eV higher than another geometry on the same side of the energy maximum, so the barrier from this end point is underestimated.", "barrier_in_doubt": "The path is highest at an end point, so it has no barrier, to the accuracy of force_tolerance."}, "run_times": ["a first look at one charge, with several r²SCAN relaxations side by side, in our DFT code (101 atoms): 352 s on 16 vCPUs (AMD EPYC).", "a stretch of the search, which is many r²SCAN relaxations and elastic bands, in our DFT code, 2 runs (101 to 241 atoms): 1,586 to 2,974 s each on 16 vCPUs (AMD EPYC).", "r²SCAN single point, in our DFT code, 2 runs (101 atoms): 13 to 33 s each on 16 vCPUs (AMD EPYC).", "r²SCAN single point, at the higher cutoff and on the finer mesh, in our DFT code, 3 runs (241 atoms): 36 to 43 s each on 16 vCPUs (AMD EPYC).", "relaxations in r²SCAN and then in HSE06, in our DFT code (101 atoms): 79 s on 16 vCPUs (AMD EPYC).", "elastic bands in r²SCAN and then in HSE06, with their ends' relaxations, in our DFT code, 2 runs (101 atoms): 274 to 280 s each on 16 vCPUs (AMD EPYC).", "HSE06 single point, in our DFT code (101 atoms): 32 s on 16 vCPUs (AMD EPYC).", "r²SCAN single points that test a closed shell against spin-polarised states, in our DFT code, 3 runs (101 to 241 atoms): 74 to 85 s each on 16 vCPUs (AMD EPYC)."]}